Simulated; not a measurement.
{"formula": "Ca2NbN3", "space_group": "C2/c", "property": "surface energy and band edges", "of": {"face": "(1 1 -1)", "termination": "half a plane of Ca2N2, with CaNb at 1.51 Å beneath it as cut"}, "method": {"name": "r²SCAN on a slab, with HSE06 for the band edges that are marked so", "program": "dft", "known_error": "In our tests on ten faces, ionisation energies were on average 0.4 eV off in HSE06 and 0.8 in r²SCAN, and up to 1.1 and 1.7 too low (MgO), and seven faces' affinities 0.3 and 0.4 eV off on average, and up to 0.9 and 1.2; the surface energy is untested."}, "notes": ["The cut leaves half of one plane on each side, and a face that ends in a whole plane can have very different values.", "The cut breaks 19.2 Ca–N (2.36 to 2.48 Å) and 4.8 Nb–N (2.01 Å) bonds per nm², for the two new faces together.", "The slab is bare and stoichiometric. A learned potential (PET-OMat) chose its cut and starting positions, from which r²SCAN relaxed it, with its middle held. A reconstruction may have been missed.", "The remaining notes are on the crystal's structure and ground state.", "The gap in r²SCAN is typically 20 to 30% too narrow, by our tests."], "caution": "Some of these results are doubtful; see the notes after them.", "structure": {"cell": {"a": 10.343, "b": 6.724, "c": 5.949, "beta": 116.94}, "sites": [["Ca", "8f", 0.1672, 0.0837, 0.0798], ["Nb", "4e", 0, 0.4195, 0.25], ["N", "4e", 0, 0.1332, 0.25], ["N", "8f", 0.1416, 0.4385, 0.0617]], "relaxed_in": "r²SCAN", "starting_structure": "a guess, made by putting other elements into another crystal's structure, and relaxing or resizing it with learned potentials", "slab": {"atoms": 60, "thickness_A": 22.2, "surface_cell": {"a": 6.17, "b": 6.75, "gamma": 87.9}}}, "values": {"surface_energy_J_per_m2": 1.09, "ionisation_energy_eV": 3.09, "electron_affinity_eV": 1.65, "ionisation_energy_hse06_eV": 3.42, "electron_affinity_hse06_eV": 1.37, "gap_at_face_eV": 1.44, "tensile_surface_stress_averaged_over_directions_N_per_m": -0.3, "outer_atoms_move_out_from_slab_middle_A": {"Ca": -0.14, "N": -0.34}}, "ground_state": {"method": "r²SCAN", "program": "dft", "energy_above_hull_meV_per_atom": 17, "magnetic_order": "none"}, "notes_on_the_results": {"notes": ["Relaxing moves N atoms by up to 2.8 Å, so the values are of a face that has rearranged, and may no longer end as it was cut.", "Another cut of this face gives 1.09 J/m².", "The remaining notes are on the crystal's structure and ground state.", "The crystal lies 17 meV per atom above another structure of this formula, one from our own calculations in space group Cc."]}, "run_times": {"this_property": ["The learned potential PET-OMat, first guess at the structure, which DFT may not use (12 atoms): 10 s on 4 vCPUs (AMD EPYC).", "The learned potential PET-OMat, screening and relaxations of candidate slabs, 3 runs (at most 128 atoms): from 51 s (1 face) to 6.8 min (13 faces) on 16 vCPUs (AMD EPYC), summing to 8.7 min.", "r²SCAN relaxation in a fixed cell, 8 runs (9 k-points, cell with vacuum): from 11 s (24 atoms, 7 steps) to 30 s (60 atoms, 6 steps) on 16 vCPUs (AMD EPYC), summing to 2.6 min.", "r²SCAN single point, 8 runs (cell with vacuum): from 9 s (24 atoms, 16 k-points) to 24 s (60 atoms, 12 k-points) on 16 vCPUs (AMD EPYC), summing to 2.2 min.", "r²SCAN single point, 7 runs: from 6 s (12 atoms, 54 k-points) to 21 s (36 atoms, 4 k-points, cell with vacuum) on 4 vCPUs (AMD EPYC), summing to 1.7 min.", "r²SCAN single point with band energies, 4 runs (cell with vacuum): from 43 s (60 atoms, 12 k-points, bands at 20 k-points) to 55 s (36 atoms, 16 k-points, bands at 29 k-points) on 16 vCPUs (AMD EPYC), summing to 3.1 min.", "r²SCAN single point with band energies, 2 runs (12 atoms, bands at 1 k-point): 7 s (36 k-points) and 9 s (80 k-points) on 4 vCPUs (AMD EPYC).", "HSE06 single point with band energies (12 atoms, 80 k-points, bands at 1 k-point): 21 s on 16 vCPUs (AMD EPYC).", "HSE06 single point, 4 runs (cell with vacuum): from 20 s to 38 s (both of those: 36 atoms, 4 k-points) on 16 vCPUs (AMD EPYC), summing to 1.8 min.", "Together these used 5.1 vCPU-hours.", "These runs were for 4 cuts of its faces together."]}}